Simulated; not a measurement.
{"formula": "Pt2AuGa2", "space_group": "P4/mbm", "property": "relaxed structure and formation energy", "method": {"name": "r²SCAN", "program": "our DFT code", "known_error": "On alloys and other crystals with few anions or none in our tests, it missed measured formation enthalpies by 0.05 eV per atom and volumes by 1.5% on average. Its competing phases and elements may have used any of our builds. Put on one zero, their energies agreed within 0.13 meV per atom in nine of ten, but about one magnetic run in fifty ended in another state."}, "notes": ["A learned potential took the relaxation's first steps, and DFT finished it. No distortion of lower symmetry was looked for, except any that an order of spins or orbitals brings, so the crystal may be unstable against one.", "The values with spin–orbit coupling rest on a further run, with no atom moved. All the others leave it out. In our tests on six compounds, our DFT code and VASP differed by 0.01 eV per atom on average in the coupling's effect on the formation energy.", "The hull is built from a list of measured and predicted phases of these elements, in the same method. Most of those were relaxed by a learned potential and then loosely by DFT, which in a few left the potential's cell as it was.", "In our tests the cohesive energies of 22 transition metals missed by 0.4 eV per atom on average, and a compound carries its elements' errors in proportion.", "The states at the Fermi level are averaged over about 0.1 eV.", "The formation energy is relative to fcc Pt, fcc Au and α-Ga.", "Our list of phases has no other structure of this formula, so none was compared."], "values": {"formation_energy_eV_per_atom": -0.497, "energy_above_hull_meV_per_atom": 69, "cohesive_energy_eV_per_atom": 4.59, "band_gap_eV": 0.0, "states_at_fermi_level_per_eV_per_atom": 0.21, "unenhanced_sommerfeld_coefficient_mJ_per_K2_per_mol_of_atoms": 0.49, "density_g_per_cm3": 15.36, "volume_Å3_per_atom": 15.71, "magnetic_order": "none", "formation_energy_with_spin_orbit_eV_per_atom": -0.471, "band_gap_with_spin_orbit_eV": 0.0, "states_at_fermi_level_with_spin_orbit_per_eV_per_atom": 0.21, "dimensions_of_bonding": 3, "is_polar": false, "nearest_neighbours_Å": {"Pt–Ga": 2.55, "Au–Au": 2.83}, "neighbours": {"Pt": "6 Ga (2 at 2.55 and 4 at 2.64 Å), 3 Pt (2 at 2.83 and 1 at 3.03 Å) and 2 Au at 2.86 Å", "Au": "2 Au at 2.83 Å, 4 Pt at 2.86 Å and 8 Ga at 3.15 Å", "Ga": "6 Pt (2 at 2.55 and 4 at 2.64 Å), 2 Ga at 2.83 Å and 4 Au at 3.15 Å"}, "lowest_mixture_of_other_formulas": [{"formula": "PtGa", "space_group": "P6_3/mmc", "share_of_atoms": 0.8, "formation_energy_eV_per_atom": -0.708, "structure_is_from": "Alexandria"}, {"formula": "Au", "share_of_atoms": 0.2}], "energy_above_that_mixture_meV_per_atom": 69}, "structure": {"cell": {"a": 7.445, "c": 2.835}, "sites": [["Pt", "4g", 0.1437, 0.6437, 0], ["Au", "2a", 0, 0, 0], ["Ga", "4h", 0.3454, 0.8454, 0.5]], "relaxed_in": "r²SCAN", "before_relaxation": {"source": "a calculated one from the Alexandria database", "space_group": "P4/mbm", "cell": {"a": 7.518, "c": 2.862}, "sites": [["Pt", "4g", 0.1422, 0.6422, 0], ["Au", "2a", 0, 0, 0], ["Ga", "4h", 0.3435, 0.8435, 0.5]]}}, "notes_on_the_results": {"notes": ["No lower state came from starting with parallel spins."]}, "run_times": {"relaxation_and_ground_state": ["The learned potential PET-MAD, first guess at the structure, which DFT may not use (10 atoms): 15 s on 4 vCPUs (Intel Xeon).", "Our DFT code, r²SCAN single point, 5 runs (10 atoms): from 7 s (192 k-points, light settings) to 19 s (192 k-points, spin-polarised, light settings) on 4 vCPUs, summing to 69 s.", "Our DFT code, r²SCAN relaxation (10 atoms, 252 k-points, 5 steps): 20 s on 4 vCPUs (Intel Xeon).", "Our DFT code, r²SCAN single point with band energies (10 atoms, 288 k-points, bands at 161 k-points): 10 s on 16 vCPUs (Intel Xeon).", "Our DFT code, r²SCAN single point with density of states (10 atoms, 108 k-points, 864-point k-mesh for the density of states): 18 s on 4 vCPUs (Intel Xeon).", "Our DFT code, r²SCAN+SOC single point with density of states (10 atoms, 108 k-points, 864-point k-mesh for the density of states): 24 s on 16 vCPUs (Intel Xeon).", "Together these used 17 vCPU-minutes."]}}